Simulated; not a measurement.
{"formula": "Cs5Rb3Br8", "space_group": "R-3m", "property": "Bader charges", "method": {"name": "r²SCAN+rVV10, with Bader's analysis of the density", "program": "our DFT code", "known_error": "In our tests on over 100 crystals, our DFT code's and VASP's mean charges of an element differed by 0.01 e in the median, and by about 0.3 e at most, in perchlorates, where our DFT code's match a calculation with all the electrons."}, "notes": ["A Bader charge is not an oxidation state: in a salt it's usually smaller, and in an alloy it also counts how the atoms share the space.", "Our own script averages the atoms' charges, and gives any maximum of the density on a bond between two like atoms of a non-metal or metalloid to those atoms.", "The remaining notes are on the crystal's structure and ground state.", "The gap of a halide in r²SCAN+rVV10 is typically 25 to 35% too narrow, by our tests."], "structure": {"cell": {"a": 10.004, "c": 24.611}, "sites": [["Cs", "3a", 0, 0, 0], ["Cs", "3b", 0, 0, 0.5], ["Cs", "9d", 0.5, 0, 0.5], ["Rb", "9e", 0.5, 0, 0], ["Br", "6c", 0, 0, 0.2551], ["Br", "18h", 0.1631, 0.8369, 0.5869]], "relaxed_in": "r²SCAN+rVV10", "starting_structure": "a calculated one from the Alexandria database"}, "values": {"mean_charges_e": {"Cs": 0.83, "Rb": 0.84, "Br": -0.84}, "mean_basin_volumes_Å3": {"Cs": 40.6, "Rb": 30.5, "Br": 48.8}}, "ground_state": {"method": "r²SCAN+rVV10", "program": "our DFT code", "energy_above_hull_meV_per_atom": 32, "magnetic_order": "none"}, "notes_on_the_results": {"notes": ["The basins leave out 4% of the cell, where the density is under 0.001 electrons per bohr³."]}, "run_times": {"this_property": ["Our DFT code, r²SCAN+rVV10 single point with Bader charges (16 atoms, 4×4×4 k-mesh): 95 s on 4 vCPUs (Intel Xeon)."]}}